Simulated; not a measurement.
{"formula": "La2RuPdN", "space_group": "P4/mmm", "property": "plasma frequency and Fermi velocity", "method": {"name": "r²SCAN", "program": "The DFT code and BoltzTraP2 26.3.1", "known_error": "In our tests on 28 metals, its plasma frequencies missed the measured ones by 13% in the median and were mostly too high, most of all in the magnets Fe and FeSn, at 1.7 and 2.6 times the measured."}, "notes": ["BoltzTraP2 interpolated the bands from 195 irreducible k-points. The sums over the Fermi surface are at 300 K, without spin–orbit coupling. The plasma frequency is Drude's, unscreened. All electrons are taken to have one mean free path λ, which isn't calculated. Correlations that make electrons heavier are left out."], "structure": {"cell": {"a": 5.236, "c": 3.806}, "sites": [["La", "2e", 0, 0.5, 0.5], ["Ru", "1a", 0, 0, 0], ["Pd", "1c", 0.5, 0.5, 0], ["N", "1b", 0, 0, 0.5]], "relaxed_in": "r²SCAN", "starting_structure": "a calculated one from the Alexandria database"}, "values": {"plasma_frequency_eV": 4.46, "rms_fermi_velocity_1e5_m_per_s": 6.52, "resistivity_times_mean_free_path_1e-16_ohm_m2": 16.6, "lowest_plasma_frequency_eV": 3.48, "highest_plasma_frequency_eV": 5.96, "resistivity_times_mean_free_path_along_best_axis_1e-16_ohm_m2": 9.83, "resistivity_times_mean_free_path_along_worst_axis_1e-16_ohm_m2": 25.4}, "ground_state": {"method": "r²SCAN", "program": "dft", "energy_above_hull_meV_per_atom": 92, "magnetic_order": "none"}, "notes_on_the_results": {"notes": ["The plasma frequency is 3.48 eV in the ab plane and 5.96 along c, with a root mean square of 4.46. On their own k-mesh, these sums have 0.37 states per eV and atom at the Fermi level.", "The resistivity times λ is 25.4 × 10⁻¹⁶ Ω m² in the ab plane and 9.83 along c, with a harmonic mean of 16.6."]}, "run_times": {"this_property": ["r²SCAN single point with band energies, 3 runs (5 atoms, 432 k-points): from 7 s (bands at 80 k-points) to 12 s (bands at 320 k-points) on 4 vCPUs (AMD EPYC), summing to 29 s.", "BoltzTraP2, band interpolation and Boltzmann transport, 2 runs (5 atoms, 5 bands): 7 s (195 irreducible k-points) and 8 s (80 irreducible k-points) on 4 vCPUs (Intel Xeon).", "Together these used 2.9 vCPU-minutes."]}}